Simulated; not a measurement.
{"property": "binding energies and charge levels of a defect pair", "host": "germanium", "formula": "Ge", "space_group": "Fd-3m", "defect": "P on a site of Ge next to a vacancy of Ge", "symbol": "P_Ge–v_Ge", "method": "The defects' values and the gaps are calculated by DFT, and not measured. The main ones are the hybrid HSE06's, with r²SCAN's beside them where those were obtained. The program is the DFT code, a plane-wave PAW code, at 420 eV, with one mean-value k-point in each supercell. In every functional the cell is held at r²SCAN's lattice, and the host's sites and the distances between them are r²SCAN's. At each charge r²SCAN relaxed many starts in the small cell (sites, bonds made or broken, spins and random moves), and the best of those in the main cell. HSE06 then relaxed the best few at the charges that might be stable, with further starts where a carrier might settle on one atom. In the main cell the lowest states' energies add r²SCAN's change from that k-point to a 2×2×2 mesh. Charged cells have Kumagai and Oba's correction (Phys. Rev. B 89, 195205), by our own code, with the static permittivity. Band edges are the perfect crystal's in the same functional, a hybrid's from a coarse mesh plus r²SCAN's change to a fine one, and they aren't shifted to the measured gap. As a check of the size, r²SCAN's lowest structures were relaxed again in the large cell. There is no spin–orbit coupling, dispersion term or vibrational energy. Each run's spin is collinear and fixed. Open shells with no net spin were tried only on dangling bonds in a covalent crystal, or where some moments had turned over by themselves. Holes on separate anions were mostly tried only with parallel spins, so their net spin is undecided.", "known_error": "Against 60 measured levels of pairs, most of them in Si and none a deep one in an oxide, this method's HSE06 missed by 0.09 eV on average and by at most 0.42, so close levels or spins may be in the wrong order, and 14 of the 60 came out metastable or at or beyond a band's edge. Against 18 measured binding energies HSE06 missed by 0.21 eV on average and by at most 0.74, nearly always binding too strongly. Other functionals' values weren't checked against measurements. Levels in wide-gap oxides and nitrides are probably less sure, since they move with the share of exact exchange. The large cell moved about 95% of r²SCAN's levels and bindings by 0.09 eV or less, though it tends to move a layered host's further. Searching 61 defects again, with three times the random moves, found a lower state in HSE06 for 5 of them, by 0.2 to 0.5 eV, and at 7 of 183 stable charges.", "definitions": "The two parts are nearest neighbours of their kinds of site, and an interstitial lies beside its partner or on an atom beside it. A binding energy is the separate parts' energy less the pair's, so it's positive where they attract. At a fixed charge the parts share it in the cheapest way that their counted states allow, which may leave a hole (h⁺) or an electron (e⁻) to the crystal. At a given Fermi level each has its own stable charge, and electrons come and go at that level. A neutral defect is the lowest of its neutral state and its charged ones with their carriers given to the crystal, at the band's edge or self-trapped. Each charge has the lowest sites, shape and spin that were found for it, so a level may join states on unlike sites. Levels are thermodynamic. Stable charges, structures and unlabelled values are HSE06's. A level at or just beyond an edge is of a localised state, and may lie inside the real gap, above all where HSE06's is too narrow. Another functional's values are for the same charges, from its own valence band, and may lie outside its own gap. They're left out where no such state was obtained in it, or its lowest isn't counted. A state isn't counted if a carrier has over 30% of its weight spread on the far half of the atoms, so shallow, hydrogen-like levels are missing, and such a donor or acceptor shows as charged across the gap. Nor is one in which the host breaks down at an extreme charge, by joining its anions with more holes than the parts bring or by further atoms leaving their sites, though most that have a milder charge's shape do count, as do most pairs with v_O at +2. Such states weren't searched in full. A state's energy is its cell's less the perfect cell's, with its electrons exchanged at the valence band's top and no reservoir for its atoms. Its nearest atoms are in Å from its middle. An atom's moment is the spin in its share of the cell, which can be a neighbour's dangling bond's. A small v is a vacancy.", "notes_with_values_in_HSE06_unless_they_name_another_method": ["Some of these results are doubtful; see the notes after them."], "band_gap_eV": {"HSE06": 0.75, "r2SCAN": 0.35}, "binding_energies": {"at_fixed_charge": [{"reaction": "P_Ge(+1) + v_Ge(-1) → P_Ge–v_Ge(0)", "binding_eV": {"HSE06": 0.81, "r2SCAN": 0.78, "r2SCAN_in_the_large_cell": 0.81}}, {"reaction": "P_Ge(+1) + v_Ge(-2) → P_Ge–v_Ge(-1)", "binding_eV": {"HSE06": 0.99, "r2SCAN": 0.97, "r2SCAN_in_the_large_cell": 1.01}}, {"reaction": "P_Ge(+1) + v_Ge(-3) → P_Ge–v_Ge(-2)", "binding_eV": {"HSE06": 1.17, "r2SCAN": 1.16, "r2SCAN_in_the_large_cell": 1.13}}, {"reaction": "P_Ge(+1) + v_Ge(-4) → P_Ge–v_Ge(-3)", "binding_eV": {"HSE06": 1.28, "r2SCAN": 1.28, "r2SCAN_in_the_large_cell": 1.25}}], "by_fermi_level_in_HSE06": [{"fermi_level": "the valence band's top", "reaction": "P_Ge(+1) + v_Ge(0) + e⁻ → P_Ge–v_Ge(0)", "binding_eV": {"HSE06": 0.64}}, {"fermi_level": "mid-gap", "reaction": "P_Ge(+1) + v_Ge(-2) → P_Ge–v_Ge(-1)", "binding_eV": {"HSE06": 0.99}}, {"fermi_level": "the conduction band's bottom", "reaction": "P_Ge(+1) + v_Ge(-4) → P_Ge–v_Ge(-3)", "binding_eV": {"HSE06": 1.28}}], "between_neutral_defects_in_HSE06": {"binding_eV": {"HSE06": 1.39}, "with_their_carriers_in_the_crystal": ["P_Ge(+1)"]}}, "stable_charges_in_HSE06": [0, -1, -2, -3], "charge_transition_levels": [{"transition": "(0/-1)", "above_valence_band_eV": {"HSE06": 0.16, "r2SCAN": 0.05, "r2SCAN_in_the_large_cell": 0.03}, "below_conduction_band_in_HSE06_eV": 0.59}, {"transition": "(-1/-2)", "above_valence_band_eV": {"HSE06": 0.4, "r2SCAN": 0.26, "r2SCAN_in_the_large_cell": 0.27}, "below_conduction_band_in_HSE06_eV": 0.35}, {"transition": "(-2/-3)", "above_valence_band_eV": {"HSE06": 0.6, "r2SCAN": 0.47, "r2SCAN_in_the_large_cell": 0.43}, "below_conduction_band_in_HSE06_eV": 0.15}], "parts_alone": {"P_Ge": {"stable_charges_in_HSE06": [1], "charge_transition_levels": []}, "v_Ge": {"stable_charges_in_HSE06": [0, -1, -2, -3, -4], "charge_transition_levels": [{"transition": "(0/-1)", "above_valence_band_eV": {"HSE06": 0.17, "r2SCAN": 0.11, "r2SCAN_in_the_large_cell": 0.1}, "below_conduction_band_in_HSE06_eV": 0.58}, {"transition": "(-1/-2)", "above_valence_band_eV": {"HSE06": 0.33, "r2SCAN": 0.24, "r2SCAN_in_the_large_cell": 0.24}, "below_conduction_band_in_HSE06_eV": 0.42}, {"transition": "(-2/-3)", "above_valence_band_eV": {"HSE06": 0.58, "r2SCAN": 0.46, "r2SCAN_in_the_large_cell": 0.39}, "below_conduction_band_in_HSE06_eV": 0.17}, {"transition": "(-3/-4)", "above_valence_band_eV": {"HSE06": 0.71, "r2SCAN": 0.59, "r2SCAN_in_the_large_cell": 0.55}, "below_conduction_band_in_HSE06_eV": 0.04}], "levels_at_or_just_beyond_an_edge_in_HSE06": [{"transition": "(+1/0)", "above_valence_band_eV": {"HSE06": -0.02, "r2SCAN": -0.18, "r2SCAN_in_the_large_cell": -0.07}, "below_conduction_band_in_HSE06_eV": 0.77}]}}, "states": [{"method": "HSE06, with r²SCAN's change to the finer mesh in its energy", "charge": 1, "stable_for_fermi_levels_eV": null, "net_spin_μB": 0, "structure": "One P lies on a 4-fold site of Ge, with 3 Ge at 2.38 to 2.39 Å. A 4-fold site of Ge is empty, 2.36 Å from the P.", "energy_eV": {"HSE06": 7838.299}, "of_which_Kumagai_Oba_correction_eV": -0.043}, {"method": "HSE06, with r²SCAN's change to the finer mesh in its energy", "charge": 0, "stable_for_fermi_levels_eV": [0.0, 0.16], "net_spin_μB": 1, "structure": "One P lies on a 4-fold site of Ge, with 3 Ge at 2.38 Å. A 4-fold site of Ge is empty, 2.36 Å from the P. Its largest moments, in μB, are 0.35 on Ge.", "energy_eV": {"HSE06": 7838.26}, "of_which_Kumagai_Oba_correction_eV": 0, "nearest_atoms": ["P -0.68 -0.68 0.68", "Ge -0.41 2.02 -1.83", "Ge 1.84 2.03 0.42", "Ge 2.00 -0.58 -1.99", "Ge 0.56 -2.13 2.11", "Ge -2.12 0.56 2.12", "Ge -2.11 -2.13 -0.56"]}, {"method": "HSE06, with r²SCAN's change to the finer mesh in its energy", "charge": -1, "stable_for_fermi_levels_eV": [0.16, 0.4], "net_spin_μB": 0, "structure": "One P lies on a 4-fold site of Ge, with 3 Ge at 2.38 Å. A 4-fold site of Ge is empty, 2.38 Å from the P.", "energy_eV": {"HSE06": 7838.421}, "of_which_Kumagai_Oba_correction_eV": 0.148, "nearest_atoms": ["P -0.69 0.69 0.69", "Ge 1.86 0.44 -1.86", "Ge -0.36 -2.05 -1.78", "Ge 1.78 -2.05 0.36", "Ge -2.10 2.13 -0.57", "Ge 0.57 2.13 2.10", "Ge -2.11 -0.57 2.11"], "next_state_found": {"method": "HSE06, with r²SCAN's change to the finer mesh in its energy", "higher_by_eV": {"HSE06": 0.04}, "net_spin_μB": 2, "structure": "One P lies on a 4-fold site of Ge, with 3 Ge at 2.37 to 2.38 Å. A 4-fold site of Ge is empty, 2.39 Å from the P. Its largest moments, in μB, are 0.30 on Ge, 0.30 on Ge and 0.16 on Ge."}}, {"method": "HSE06, with r²SCAN's change to the finer mesh in its energy", "charge": -2, "stable_for_fermi_levels_eV": [0.4, 0.6], "net_spin_μB": 1, "structure": "One P lies on a 4-fold site of Ge, with 3 Ge at 2.38 to 2.39 Å. A 4-fold site of Ge is empty, 2.37 Å from the P. Its largest moments, in μB, are 0.17 on Ge and 0.16 on Ge.", "energy_eV": {"HSE06": 7838.822}, "of_which_Kumagai_Oba_correction_eV": 0.409, "nearest_atoms": ["P -0.68 0.69 0.68", "Ge 1.82 0.41 -1.83", "Ge 1.83 -1.93 0.41", "Ge -0.41 -1.94 -1.84", "Ge -2.11 2.12 -0.57", "Ge 0.58 2.12 2.11", "Ge -2.11 -0.58 2.11"]}, {"method": "HSE06, with r²SCAN's change to the finer mesh in its energy", "charge": -3, "stable_for_fermi_levels_eV": [0.6, 0.75], "net_spin_μB": 0, "structure": "One P lies on a 4-fold site of Ge, with 3 Ge at 2.38 to 2.39 Å. A 4-fold site of Ge is empty, 2.35 Å from the P.", "energy_eV": {"HSE06": 7839.418}, "of_which_Kumagai_Oba_correction_eV": 0.784, "nearest_atoms": ["P -0.67 -0.67 -0.69", "Ge 1.79 1.79 -0.37", "Ge -0.42 1.86 1.82", "Ge 1.86 -0.43 1.82", "Ge 0.58 -2.11 -2.10", "Ge -2.11 0.58 -2.10", "Ge -2.10 -2.10 0.59"]}], "search": {"charges_tried": [-5, -4, -3, -2, -1, 0, 1, 2, 3], "r2SCAN_relaxations_in_the_small_cell": 468, "r2SCAN_relaxations_in_the_main_cell": 70, "HSE06_relaxations": 6}, "host_crystal": {"lattice": "relaxed in r²SCAN", "primitive_cell_Å": ["0.0000 2.8377 -2.8377", "-2.8373 -2.8377 0.0000", "0.0000 2.8377 2.8377"], "atoms_Å": ["Ge -2.1280 0.7094 -2.1283", "Ge -0.7093 2.1283 2.1283"], "static_permittivity_in_r2SCAN_xx_yy_zz": [17.6, 17.6, 17.6], "supercells": {"small": {"atoms": 64, "nearest_image_Å": 11.3}, "main": {"atoms": 216, "nearest_image_Å": 17.0, "matrix": [[3, 6, 3], [3, 0, 3], [3, 0, -3]], "k_point": [0.23, -0.23, -0.25]}, "large": {"atoms": 440, "nearest_image_Å": 23.7}}}, "notes_on_the_results": {"notes_with_values_in_HSE06_unless_they_name_another_method": ["P_Ge–v_Ge(-1) has another spin within 0.1 eV, so its spin is undecided.", "v_Ge(0) has another spin within 0.1 eV, so its spin is undecided.", "v_Ge(-1) has another spin within 0.1 eV, so its spin is undecided.", "v_Ge(-2) has another spin within 0.1 eV, so its spin is undecided."]}, "run_times": ["search of many r²SCAN relaxations, four at a time, in the small cell, 14 runs (63 to 64 atoms): 979 to 2,868 s each on 16 vCPUs (AMD EPYC).", "r²SCAN relaxation, in the main cell: 79 s on 32 vCPUs (AMD EPYC).", "r²SCAN relaxation, in the main cell, 73 runs: 6 to 14 s each on one H100.", "HSE06 band edges, in the primitive cell (2 atoms): 10 s on 32 vCPUs (AMD EPYC).", "r²SCAN band edges, in the primitive cell, 2 runs (2 atoms): 6 to 20 s each on 32 vCPUs (AMD EPYC).", "HSE06 relaxation, in the main cell, 7 runs: 16 to 59 s each on one H100.", "r²SCAN single point, in the main cell on 2×2×2 k-points: 239 s on 32 vCPUs (AMD EPYC).", "r²SCAN single point, in the main cell on 2×2×2 k-points, 17 runs: 10 to 22 s each on one H100.", "r²SCAN single point, in the main cell, 6 runs: 5 to 8 s each on one H100.", "r²SCAN relaxation, in the large cell, 6 runs: 14 to 63 s each on one H100."]}